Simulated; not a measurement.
{"formula": "K2TiP2", "space_group": "Ibam", "property": "refractive index and optical absorption", "method": {"name": "r²SCAN+rVV10 by independent particles, moved to HSE06's gap, without excitons, local fields, phonons or spin–orbit coupling", "program": "dft", "known_error": "In our tests on 54 crystals with direct gaps over 1.2 eV, it missed the refractive index measured below the gap by 3% on average, while Abbe numbers were about a quarter too high, and absorption near the edge was often only half the measured."}, "notes": ["The onsets share the error of HSE06's gap. In our tests on 150 semiconductors to which it gave 1 to 4 eV, HSE06 missed the measured gap by 0.3 eV on average, and was up to about 1 eV too narrow in ionic ones.", "Coordinates of k are in the reciprocal axes of the conventional cell."], "caution": "Some of these results are doubtful; see the notes after them.", "structure": {"cell": {"a": 7.025, "b": 12.925, "c": 6.33}, "sites": [["K", "8j", 0.1466, 0.3479, 0], ["Ti", "4a", 0, 0, 0.25], ["P", "8j", 0.1807, 0.0969, 0]], "relaxed_in": "r²SCAN+rVV10", "starting_structure": "a calculated one from the Alexandria database"}, "values": {"refractive_index_at_long_wavelengths": 2.65, "electronic_permittivity": 7.26, "refractive_index_at_589_nm": 2.41, "refractive_index_at_589_nm_by_polarisation": {"along a": 2.8, "along b": 2.73, "along c": 1.69}, "birefringence_at_long_wavelengths": 1.084, "birefringence_at_589_nm": 1.104, "abbe_number": null, "onset_of_direct_absorption_at_1_per_μm_eV": 1.23, "onset_above_band_gap_eV": 0.15, "onset_of_direct_absorption_at_10_per_μm_eV": 1.38, "direct_absorption_at_589_nm_per_μm": 7.5, "efficiency_of_an_ideal_solar_cell_0.5_μm_thick_by_direct_absorption_percent": 28.2}, "ground_state": {"method": "r²SCAN+rVV10", "program": "dft", "energy_above_hull_meV_per_atom": 3, "magnetic_order": "none"}, "notes_on_the_results": {"notes": ["Every transition is moved up by 0.43 eV, which makes the least direct gap 1.09 eV, as in HSE06. That is also its band gap.", "The transition across r²SCAN+rVV10's least direct gap, at the zone-boundary point k = (0, 1, 0), is forbidden or nearly so: its Kane energy 2|p|²/m is under 0.01 eV. The first transition at that point whose mean Kane energy is 1 eV or more lies 0.15 eV higher.", "Some polarisation reaches 1 per μm at 1.22 eV, and at 1.99 eV all of them do, a spread of 0.77 eV. By axis, it is first reached at 1.97 eV along a, 1.35 eV along b and 1.22 eV along c.", "Up to 8 eV, the mean ε₂, smoothed by 0.1 eV, has 6 peaks, of which the lowest in energy and the most prominent are 8.7 at 1.5 eV, 9.3 at 3.3 eV, 7.4 at 4.1 eV and 8.9 at 5.1 eV.", "Light of 589 nm lies above the direct gap, so the index there is the real part of a complex one, which we haven't tested and which can change fast with the wavelength. The mean index rises by 0.3070 from 656 to 486 nm, for an Abbe number of 4.6, which doesn't count, since the crystal absorbs at or near those wavelengths.", "The mean indices, the absorption, its onsets and the efficiency are from n and k averaged over the three principal polarisations, whose permittivities are the eigenvalues of the complex tensor. The electronic permittivity is the mean of those eigenvalues in the static limit, and so needn't be the mean index squared. At 589 nm the three polarisations have indices of 1.69, 2.73 and 2.80, and coefficients 4πk/λ of 15, 3.8 and 4.0 per μm. Where the polarisations differ much, a real film or powder can be far from their mean, depending on its grains' size and orientation.", "Sunlight (AM1.5G) offers 44.5 mA/cm² above the band gap of 1.09 eV, of which a film 500 nm thick on a mirror, with no reflection at its front, absorbs 38.7. With only the radiative loss of a perfect absorber with that gap, a film's efficiency would be 28.2%.", "The remaining notes are on the crystal's structure and ground state.", "At its size, the gap in r²SCAN+rVV10 is typically 20 to 40% too narrow, by our tests, and can be under half the real one."]}, "run_times": {"this_property": ["HSE06 single point with band energies (10 atoms, 75 k-points, bands at 5 k-points): 16 s on 16 vCPUs (AMD EPYC).", "r²SCAN+rVV10 single point with independent-particle optics (10 atoms, 135 k-points, 102 bands, k·p interpolation between the k-points): 57 s on 4 vCPUs (AMD EPYC).", "r²SCAN+rVV10 single point with independent-particle optics (10 atoms, 135 k-points, 1 k-point for the optics, 27 empty bands): 33 s on 4 vCPUs (Intel Xeon).", "Together these used 10 vCPU-minutes."]}}